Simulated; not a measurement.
{"formula": "Rb2O2H2SeCl4", "space_group": "Cmc2_1", "property": "electric field gradients and quadrupole couplings", "method": {"name": "r²SCAN", "program": "dft", "known_error": "In our tests on 74 crystals, 83 quadrupole couplings of various elements lay typically 10% from the measured ones, and within 25% four times in five, though small ones can be far off."}, "notes": ["The gradients are for atoms at rest. Vzz is the tensor's principal value of largest size. A coupling is the size of eQVzz/h, for the isotope's tabulated quadrupole moment Q (Stone, IAEA, INDC(NDS)-0833, 2021). A site's number counts its element's sites in the structure's order.", "Our tests had no ²H. Where water or a CH₃, NH₃ or NH₄ group turns, a measured coupling is an average, and can be far smaller.", "The remaining notes are on the crystal's structure and ground state.", "The gap in r²SCAN is typically 20 to 30% too narrow, by our tests."], "values": {"sites": {"Rb": {"Vzz_1e21_V_per_m2": -1.18, "asymmetry": 0.59, "isotope": "87Rb", "quadrupole_coupling_size_MHz": 3.8, "highest_NQR_line_MHz": 2.01}, "O1": {"Vzz_1e21_V_per_m2": -15.9, "asymmetry": 0.76, "isotope": "17O", "quadrupole_coupling_size_MHz": 9.83, "highest_NQR_line_MHz": 2.7}, "O2": {"Vzz_1e21_V_per_m2": 13.2, "asymmetry": 0.05, "isotope": "17O", "quadrupole_coupling_size_MHz": 8.18, "highest_NQR_line_MHz": 2.45}, "H1": {"Vzz_1e21_V_per_m2": 4.34, "asymmetry": 0.12, "isotope": "2H", "quadrupole_coupling_size_MHz": 0.3, "highest_NQR_line_MHz": 0.234}, "H2": {"Vzz_1e21_V_per_m2": 4.16, "asymmetry": 0.12, "isotope": "2H", "quadrupole_coupling_size_MHz": 0.287, "highest_NQR_line_MHz": 0.224}, "Se": {"Vzz_1e21_V_per_m2": -31.8, "asymmetry": 0.01}, "Cl1": {"Vzz_1e21_V_per_m2": 14.9, "asymmetry": 0.04, "Vzz_axis": "towards a neighbouring Se", "isotope": "35Cl", "quadrupole_coupling_size_MHz": 29.4, "highest_NQR_line_MHz": 14.7}, "Cl2": {"Vzz_1e21_V_per_m2": 17.8, "asymmetry": 0.02, "Vzz_axis": "along b (towards a neighbouring Se)", "isotope": "35Cl", "quadrupole_coupling_size_MHz": 35.1, "highest_NQR_line_MHz": 17.6}, "Cl3": {"Vzz_1e21_V_per_m2": 15.5, "asymmetry": 0.06, "Vzz_axis": "towards a neighbouring Se", "isotope": "35Cl", "quadrupole_coupling_size_MHz": 30.6, "highest_NQR_line_MHz": 15.3}}}, "structure": {"cell": {"a": 10.445, "b": 9.981, "c": 9.229}, "sites": [["Rb", "8b", 0.2141, 0.2411, 0], ["O", "4a", 0, 0.04, 0.9975], ["O", "4a", 0, 0.4546, 0.9498], ["H", "4a", 0, 0.0035, 0.4041], ["H", "4a", 0, 0.0331, 0.5663], ["Se", "4a", 0, 0.4876, 0.7785], ["Cl", "4a", 0, 0.2421, 0.7017], ["Cl", "4a", 0, 0.2654, 0.2897], ["Cl", "8b", 0.2376, 0.4955, 0.7492]], "relaxed_in": "r²SCAN", "starting_structure": "a measured one from the Crystallography Open Database"}, "ground_state": {"method": "r²SCAN", "program": "dft", "energy_above_hull_meV_per_atom": 0, "magnetic_order": "none"}, "notes_on_the_results": {"notes": ["By Löwdin's projections, Cl1's p orbital along the axis of Vzz holds 1.66 electrons, and the two across it 1.95 each on average; Cl2's p orbital along the axis of Vzz holds 1.60 electrons, and the two across it 1.95 each on average; Cl3's p orbital along the axis of Vzz holds 1.64 electrons, and the two across it 1.95 each on average. These counts move charge from anions to cations, so they compare only between sites with like neighbours, and to about 0.03 electron. In our tests such counts followed large changes of a gradient, but not always those of about 10%."]}, "run_times": {"this_property": ["r²SCAN single point with electric field gradients (22 atoms, 96 k-points): 15 s on 16 vCPUs (AMD EPYC).", "r²SCAN single point (22 atoms, 96 k-points): 16 s on 16 vCPUs (AMD EPYC).", "Together these used 8.3 vCPU-minutes."]}}